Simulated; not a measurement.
{"formula": "BaCrF5", "space_group": "C2/c", "property": "refractive index and optical absorption", "method": {"name": "r²SCAN+U by independent particles, moved to HSE06's gap, without excitons, local fields, phonons or spin–orbit coupling", "program": "dft", "known_error": "We have no test on magnets, and in our tests on 54 other crystals with direct gaps over 1.2 eV, it missed the refractive index measured below the gap by 3% on average."}, "notes": ["In a magnet one shift for all transitions is crude, and those within an ion's own shell, which colour many such crystals, are missing.", "The onsets share the error of HSE06's gap. In our tests on 44 magnetic insulators of 3d metals, HSE06 missed the measured gap, mostly an edge of absorption, by 0.7 eV on average, and was usually too wide.", "Coordinates of k are in the reciprocal axes of the conventional cell.", "The remaining notes are on the crystal's structure and ground state.", "In our tests on five chlorides and bromides, the gap in r²SCAN with a U was up to 1.5 eV too narrow. We have tested no fluoride, whose gap may be several eV too narrow.", "r²SCAN+U can choose the wrong magnetic order, or give one to a crystal that really has none."], "caution": "The crystal's structure or ground state is in some doubt; see the notes after the results.", "values": {"refractive_index_at_long_wavelengths": 1.47, "electronic_permittivity": 2.16, "refractive_index_at_589_nm": 1.48, "refractive_index_at_589_nm_by_polarisation": {"at 3° from c": 1.46, "along b": 1.48, "nearly perpendicular to the bc plane": 1.5}, "birefringence_at_long_wavelengths": 0.032, "birefringence_at_589_nm": 0.034, "abbe_number": 71, "onset_of_direct_absorption_at_1_per_μm_eV": 6.86, "onset_above_band_gap_eV": 1.87, "onset_of_direct_absorption_at_10_per_μm_eV": 8.58, "direct_absorption_at_589_nm_per_μm": 0, "efficiency_of_an_ideal_solar_cell_0.5_μm_thick_by_direct_absorption_percent": 0.0}, "structure": {"cell": {"a": 9.517, "b": 7.082, "c": 7.863, "beta": 112.54}, "sites": [["Ba", "4e", 0, 0.4514, 0.25], ["Cr", "4a", 0, 0, 0], ["F", "4e", 0, 0.0547, 0.25], ["F", "8f", 0.0207, 0.2661, -0.0267], ["F", "8f", 0.2119, 0.0296, 0.6017]], "relaxed_in": "r²SCAN+U (U = 1 eV on Cr)", "starting_structure": "a calculated one from the Open Quantum Materials Database"}, "ground_state": {"method": "r²SCAN+U", "program": "dft", "energy_above_hull_meV_per_atom": 95, "magnetic_order": "antiferromagnetic"}, "notes_on_the_results": {"notes": ["Every transition is moved up by 1.80 eV, which makes the least direct gap 4.99 eV, as in HSE06. That is also its band gap.", "The transition across r²SCAN+U's least direct gap, at the zone-boundary point k = (1, 0, 0), is forbidden or nearly so: its Kane energy 2|p|²/m is under 0.01 eV. No transition at that point up to 3.0 eV higher has a mean Kane energy of 1 eV.", "Direct absorption that is under 1 per μm, but can still matter in a thick piece, begins at the least direct gap of 4.99 eV.", "Some polarisation reaches 1 per μm at 6.73 eV, and at 7.48 eV all of them do, a spread of 0.75 eV. The first polarisation lies nearly perpendicular to the ab plane and the last perpendicular to the bc plane, 76° apart. In between, the strongest absorption falls back to 0.12 per μm, at 6.82 eV.", "Up to 12 eV, the mean ε₂, smoothed by 0.1 eV, has peaks of 2.2 at 9.2 eV and 2.5 at 10.1 eV.", "The remaining notes are on the crystal's structure and ground state.", "The crystal's relaxation moved far from the starting structure.", "The crystal lies 95 meV per atom above another structure of this formula, one from the Materials Project in space group P2_12_12_1.", "In rougher runs, whose k-points may differ, another magnetic order lies only 2.9 meV per Cr above the one that is given, and has a gap in r²SCAN+U that is about 0.4 eV narrower."]}, "run_times": {"this_property": ["HSE06 single point with band energies (14 atoms, 30 k-points, bands at 5 k-points, spin-polarised): 33 s on 16 vCPUs (Intel Xeon).", "r²SCAN+U single point with independent-particle optics (14 atoms, 192 k-points, 48-point k-mesh for the optics, 129 bands, k·p interpolation between the k-points, spin-polarised): 93 s on 16 vCPUs (Intel Xeon).", "r²SCAN+U single point with independent-particle optics (14 atoms, 192 k-points, 1 k-point for the optics, 45 empty bands, spin-polarised): 33 s on 16 vCPUs (AMD EPYC).", "Together these used 42 vCPU-minutes."]}}